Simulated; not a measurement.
{"material": "amorphous Ta₀.₆La₀.₄O₂.₁ on Si", "family": "amorphous insulators on silicon, germanium and other cubic channels", "design": {"channel": "Si", "host": "Ta", "guest": "La", "share": 0.4, "nitrogen": 0}, "what": "one periodic stack of amorphous Ta₀.₆La₀.₄O₂.₁ and Si(001), with two interfaces", "formula": "La14Ta20O87Si88", "method": "A stack is periodic, with two abrupt interfaces on Si(001), and has no native oxide, interlayer, hydrogen or fixed charge. The insulator has just enough extra anions to take the electrons of the faces' cut bonds. The insulator was melted and quenched between the faces by the learned potential PET-MAD, with every mass set to 25 u, under restraints that keep the channel whole, its back bonds free of anions, the anions apart and the film unpolarised. Then r²SCAN relaxed it for up to about eight steps at one k-point, with the channel's inner planes held, and lined up the two sides by the potentials at their atoms. The insulator's edges are medians over 6 cells of the glass alone, which PET-MAD quenched and r²SCAN relaxed. They are from PBE0 with 1/ε∞ of exact exchange, in one snapshot of PET-MAD's zero-point and 300 K vibrations. The channel's edges are HSE06's at r²SCAN's lattice, with the valence edge raised as spin–orbit coupling raises r²SCAN's. The code is our DFT code, but for the channel's lattice and spin–orbit shift and the glass's ε∞, which are VASP's.", "check_against_measurements": {"summary": "This method failed its check, against internal photoemission from one group on 12 channels and photoemission from seven groups on silicon. Between channels, a change in the insulator's conduction edge over the channel's valence edge was 0.68 eV off (root mean square), where 0.5 was allowed and predicting no change gives 0.70. A change of insulator was 0.69 eV off for electrons, against 0.64, and 0.87 for holes, against 0.92. Without silica, both were about twice as far off as predicting no change. Against internal photoemission, the conduction edges of insulators other than silica lay 0.5 eV too low on silicon, on average, and 0.5 eV too high on germanium. Barriers for holes were 0.7 eV too high on average, and Al₂O₃'s and HfO₂'s on silicon 0.9 to 2.3 eV too high. Nine of the alloy channels weren't compared, SiGe among them. The channel's gap, which the barrier for electrons subtracts, is unchecked, as are the density, the permittivity and the bonds.", "properties": {}}, "caveats": ["The potential feels no long-range field, and it sets where the ions near the interface end up, and so the interface's dipole. Melting eight pairs again in r²SCAN moved their mean barriers by up to 0.7 eV, and the standard errors leave that out.", "A stack has a gap if r²SCAN gives it over 0.3 eV at its one k-point. The others are averaged in, and the mean is unsound if they are the majority.", "By our own rule, a cell is partly crystallised if its cations' strongest Bragg peak is over half a perfect crystal's. Glassy ones have 0.15 to 0.4 of it, and some lie between.", "The hybrid's gaps of these glasses can miss those of real films by about 2 eV either way. Silica's is 9.9 eV against a measured 8.9 (Afanas'ev and Stesmans, 2000)."], "against_photoemission": "This very pair wasn't compared. In the check's Ta₂O₅ on Si, the barrier for holes is 0.53 eV above one group's measured value. This design may miss by another amount.", "this_stack": {"electron_barrier_ev": 1.076, "hole_barrier_ev": 3.672, "r2scan_gap_at_one_k_point_ev": 0.856}, "mean_of_all_stacks": {"electron_barrier_ev": 1.12, "hole_barrier_ev": 3.628, "percent_with_a_gap": 90.0}, "partly_crystallised": false, "strongest_bragg_peak_of_the_cations": 0.263, "mean_atom_of_the_channel_faces": {"bonds_to_insulator_anions": 2.0, "bonds_to_insulator_cations": 0.0, "bonds_along_the_face": 0.0, "share_with_under_four_bonds": 0.0}, "largest_force_left_ev_angstrom": 0.113, "quench_ps": 13.8, "structure_from_learned_potential": {"lattice_angstrom": [[10.88, 0.0, 0.0], [0.0, 10.88, 0.0], [0.0, 0.0, 30.658]], "sites_fractional": [["Si", 0.9922, 0.964, 0.447], ["Si", 0.2821, 0.2817, 0.4463], ["Si", 0.9704, 0.4764, 0.4428], ["Si", 0.2626, 0.7448, 0.4456], ["Si", 0.4563, 0.9783, 0.4479], ["Si", 0.7695, 0.2638, 0.4484], ["Si", 0.4859, 0.495, 0.4481], ["Si", 0.7725, 0.763, 0.4364], ["Si", 0.127, 0.3751, 0.4025], ["Si", 0.3705, 0.1269, 0.4007], ["Si", 0.1279, 0.8626, 0.3998], ["Si", 0.3775, 0.6202, 0.399], ["Si", 0.6279, 0.3765, 0.4042], ["Si", 0.8823, 0.1212, 0.4048], ["Si", 0.618, 0.8813, 0.4032], ["Si", 0.8773, 0.6199, 0.3949], ["Si", 0.0025, 0.2471, 0.3574], ["Si", 0.2468, 0.9994, 0.3559], ["Si", 0.0025, 0.7478, 0.3534], ["Si", 0.2474, 0.4993, 0.3555], ["Si", 0.5026, 0.2507, 0.3572], ["Si", 0.7495, 0.0033, 0.3578], ["Si", 0.5011, 0.7519, 0.3561], ["Si", 0.7449, 0.4962, 0.3546], ["Si", 0.125, 0.125, 0.3105], ["Si", 0.375, 0.375, 0.3105], ["Si", 0.125, 0.625, 0.3105], ["Si", 0.375, 0.875, 0.3105], ["Si", 0.625, 0.125, 0.3105], ["Si", 0.875, 0.375, 0.3105], ["Si", 0.625, 0.625, 0.3105], ["Si", 0.875, 0.875, 0.3105], ["Si", 0.0, 0.0, 0.2662], ["Si", 0.25, 0.25, 0.2662], ["Si", 0.0, 0.5, 0.2662], ["Si", 0.25, 0.75, 0.2662], ["Si", 0.5, 0.0, 0.2662], ["Si", 0.75, 0.25, 0.2662], ["Si", 0.5, 0.5, 0.2662], ["Si", 0.75, 0.75, 0.2662], ["Si", 0.125, 0.375, 0.2218], ["Si", 0.375, 0.125, 0.2218], ["Si", 0.125, 0.875, 0.2218], ["Si", 0.375, 0.625, 0.2218], ["Si", 0.625, 0.375, 0.2218], ["Si", 0.875, 0.125, 0.2218], ["Si", 0.625, 0.875, 0.2218], ["Si", 0.875, 0.625, 0.2218], ["Si", 0.0, 0.25, 0.1774], ["Si", 0.25, 0.0, 0.1774], ["Si", 0.0, 0.75, 0.1774], ["Si", 0.25, 0.5, 0.1774], ["Si", 0.5, 0.25, 0.1774], ["Si", 0.75, 0.0, 0.1774], ["Si", 0.5, 0.75, 0.1774], ["Si", 0.75, 0.5, 0.1774], ["Si", 0.125, 0.125, 0.1331], ["Si", 0.375, 0.375, 0.1331], ["Si", 0.125, 0.625, 0.1331], ["Si", 0.375, 0.875, 0.1331], ["Si", 0.625, 0.125, 0.1331], ["Si", 0.875, 0.375, 0.1331], ["Si", 0.625, 0.625, 0.1331], ["Si", 0.875, 0.875, 0.1331], ["Si", 0.0011, 0.0033, 0.0862], ["Si", 0.2509, 0.2497, 0.0869], ["Si", 0.0041, 0.4984, 0.09], ["Si", 0.2499, 0.7521, 0.0876], ["Si", 0.505, 0.9958, 0.0876], ["Si", 0.7489, 0.2505, 0.0893], ["Si", 0.4978, 0.5001, 0.0866], ["Si", 0.7484, 0.7532, 0.0886], ["Si", 0.1295, 0.3815, 0.0426], ["Si", 0.3813, 0.1237, 0.044], ["Si", 0.1276, 0.8782, 0.0412], ["Si", 0.3742, 0.6287, 0.0414], ["Si", 0.6225, 0.369, 0.0434], ["Si", 0.8788, 0.1374, 0.0427], ["Si", 0.6291, 0.8709, 0.0397], ["Si", 0.8842, 0.6329, 0.0489], ["Si", 0.9802, 0.2911, 0.9975], ["Si", 0.2832, 0.9775, 0.9999], ["Si", 0.014, 0.7371, 0.9983], ["Si", 0.223, 0.5316, 0.9974], ["Si", 0.5185, 0.2247, 0.9957], ["Si", 0.7383, 0.0254, 0.0008], ["Si", 0.4835, 0.7621, 0.9933], ["Si", 0.7725, 0.4905, 0.0106], ["O", 0.1162, 0.6326, 0.9841], ["La", 0.9025, 0.615, 0.839], ["O", 0.9862, 0.1617, 0.6463], ["O", 0.4618, 0.983, 0.5969], ["O", 0.3881, 0.3831, 0.4596], ["O", 0.7326, 0.8432, 0.789], ["O", 0.3839, 0.9413, 0.6822], ["O", 0.7996, 1.0, 0.9534], ["O", 0.8009, 0.3009, 0.7786], ["O", 0.4942, 0.1951, 0.737], ["O", 0.2354, 0.4543, 0.5404], ["O", 0.2754, 0.9104, 0.8669], ["Ta", 0.9015, 0.9082, 0.9068], ["Ta", 0.9937, 0.3206, 0.6268], ["O", 0.3409, 0.4351, 0.8188], ["O", 0.4895, 0.527, 0.7461], ["O", 0.7022, 0.5651, 0.9728], ["O", 0.9674, 0.7955, 0.8649], ["La", 0.784, 0.9876, 0.6494], ["La", 0.105, 0.9282, 0.8229], ["O", 0.815, 0.5092, 0.8995], ["Ta", 0.9376, 0.7041, 0.7259], ["O", 0.4929, 0.726, 0.5745], ["Ta", 0.9635, 0.2402, 0.8146], ["O", 0.2281, 0.5079, 0.743], ["O", 0.4753, 0.3504, 0.6623], ["Ta", 0.271, 0.5947, 0.7942], ["Ta", 0.1018, 0.054, 0.692], ["La", 0.8785, 0.8561, 0.5394], ["O", 0.7169, 0.0676, 0.7338], ["O", 0.1663, 0.9674, 0.7391], ["O", 0.5202, 0.5771, 0.4916], ["La", 0.611, 0.6885, 0.7118], ["O", 0.267, 0.7605, 0.767], ["O", 0.2733, 0.8239, 0.6012], ["O", 0.2221, 0.1819, 0.6962], ["O", 0.9475, 0.7967, 0.9563], ["O", 0.9467, 0.5526, 0.7642], ["O", 0.9674, 0.8111, 0.773], ["Ta", 0.6096, 0.7037, 0.5266], ["O", 0.0063, 0.2696, 0.9446], ["O", 0.8738, 0.8662, 0.4561], ["O", 0.9336, 0.8, 0.6187], ["O", 0.4362, 0.651, 0.8218], ["La", 0.2602, 0.9331, 0.5327], ["O", 0.5618, 0.3306, 0.8067], ["O", 0.701, 0.7143, 0.878], ["O", 0.3573, 0.8622, 0.4587], ["O", 0.4683, 0.2533, 0.9468], ["O", 0.0503, 0.9696, 0.4962], ["La", 0.6083, 0.0977, 0.5459], ["La", 0.3065, 0.2347, 0.7806], ["O", 0.7891, 0.005, 0.5771], ["Ta", 0.1139, 0.7701, 0.6244], ["O", 0.7347, 0.684, 0.4786], ["O", 0.6924, 0.5724, 0.7979], ["La", 0.569, 0.8546, 0.8344], ["Ta", 0.3511, 0.8997, 0.7426], ["O", 0.8827, 0.4071, 0.9871], ["O", 0.3372, 0.179, 0.866], ["O", 0.549, 0.4921, 0.8804], ["O", 0.8109, 0.817, 0.7086], ["Ta", 0.6458, 0.5967, 0.9152], ["O", 0.1293, 0.9435, 0.6483], ["Ta", 0.6453, 0.3447, 0.6501], ["O", 0.1618, 0.3184, 0.6067], ["Ta", 0.4536, 0.8239, 0.6249], ["O", 0.9799, 0.3872, 0.85], ["La", 0.3631, 0.3812, 0.8979], ["La", 0.403, 0.1424, 0.648], ["O", 0.3804, 0.8702, 0.983], ["Ta", 0.1128, 0.571, 0.5381], ["Ta", 0.6335, 0.1983, 0.7714], ["O", 0.5054, 0.8308, 0.7548], ["O", 0.4976, 0.9818, 0.8996], ["O", 0.0208, 0.5436, 0.4875], ["O", 0.9858, 0.4074, 0.6793], ["O", 0.0785, 0.7389, 0.5602], ["O", 0.8213, 0.5776, 0.7006], ["O", 0.6129, 0.0881, 0.8154], ["O", 0.4522, 0.0379, 0.4965], ["O", 0.0199, 0.0153, 0.8913], ["O", 0.7459, 0.6735, 0.5617], ["Ta", 0.5376, 0.5081, 0.8048], ["O", 0.2218, 0.1086, 0.5703], ["O", 0.4208, 0.6918, 0.6685], ["Ta", 0.879, 0.3431, 0.908], ["O", 0.1379, 0.6161, 0.8281], ["O", 0.622, 0.1155, 0.9857], ["O", 0.7337, 0.3427, 0.7031], ["O", 0.8728, 0.372, 0.4597], ["O", 0.6344, 0.8688, 0.5195], ["O", 0.5249, 0.7012, 0.9459], ["O", 0.7348, 0.2974, 0.9317], ["Ta", 0.2614, 0.2702, 0.5548], ["O", 0.8239, 0.3465, 0.6146], ["O", 0.4208, 0.2591, 0.5717], ["O", 0.6309, 0.1782, 0.6288], ["O", 0.0146, 0.3125, 0.7569], ["O", 0.2342, 0.2312, 0.4935], ["O", 0.2183, 0.6967, 0.4934], ["O", 0.9108, 0.0619, 0.7991], ["O", 0.2761, 0.474, 0.9533], ["O", 0.7615, 0.9496, 0.873], ["O", 0.0024, 0.487, 0.5765], ["La", 0.6622, 0.123, 0.8983], ["O", 0.9385, 0.014, 0.7102], ["Ta", 0.3372, 0.0351, 0.8991], ["Ta", 0.8293, 0.9552, 0.7603], ["Ta", 0.8834, 0.4094, 0.7337], ["O", 0.6463, 0.5098, 0.6333], ["O", 0.8493, 0.212, 0.8657], ["O", 0.2513, 0.0471, 0.9534], ["O", 0.0642, 0.7222, 0.6884], ["La", 0.8396, 0.5846, 0.619], ["O", 0.1711, 0.6088, 0.6271], ["La", 0.3158, 0.5122, 0.6758], ["O", 0.6163, 0.8345, 0.649], ["O", 0.1191, 0.1714, 0.8177], ["O", 0.7093, 0.2016, 0.4907], ["O", 0.3583, 0.019, 0.7851]]}, "structure_after_r2scan": {"lattice_angstrom": [[10.88, 0.0, 0.0], [0.0, 10.88, 0.0], [0.0, 0.0, 30.658]], "sites_fractional": [["Si", 0.9904, 0.9698, 0.4452], ["Si", 0.2796, 0.2802, 0.4472], ["Si", 0.969, 0.4764, 0.4443], ["Si", 0.2603, 0.7448, 0.4467], ["Si", 0.4528, 0.9772, 0.4473], ["Si", 0.7682, 0.2647, 0.447], ["Si", 0.4828, 0.4926, 0.4454], ["Si", 0.7707, 0.7651, 0.4363], ["Si", 0.125, 0.376, 0.4036], ["Si", 0.3678, 0.1262, 0.4007], ["Si", 0.1266, 0.8629, 0.4004], ["Si", 0.3735, 0.621, 0.3988], ["Si", 0.6267, 0.3759, 0.4033], ["Si", 0.881, 0.1237, 0.4036], ["Si", 0.6149, 0.8806, 0.4032], ["Si", 0.8761, 0.6198, 0.3961], ["Si", 0.0024, 0.2484, 0.3569], ["Si", 0.246, 0.9982, 0.3557], ["Si", 0.0013, 0.747, 0.3537], ["Si", 0.2459, 0.4983, 0.3554], ["Si", 0.5011, 0.25, 0.3568], ["Si", 0.7488, 0.0024, 0.3575], ["Si", 0.4994, 0.751, 0.3558], ["Si", 0.7452, 0.4964, 0.3546], ["Si", 0.125, 0.125, 0.3105], ["Si", 0.375, 0.375, 0.3105], ["Si", 0.125, 0.625, 0.3105], ["Si", 0.375, 0.875, 0.3105], ["Si", 0.625, 0.125, 0.3105], ["Si", 0.875, 0.375, 0.3105], ["Si", 0.625, 0.625, 0.3105], ["Si", 0.875, 0.875, 0.3105], ["Si", 0.0, 0.0, 0.2662], ["Si", 0.25, 0.25, 0.2662], ["Si", 0.0, 0.5, 0.2662], ["Si", 0.25, 0.75, 0.2662], ["Si", 0.5, 0.0, 0.2662], ["Si", 0.75, 0.25, 0.2662], ["Si", 0.5, 0.5, 0.2662], ["Si", 0.75, 0.75, 0.2662], ["Si", 0.125, 0.375, 0.2218], ["Si", 0.375, 0.125, 0.2218], ["Si", 0.125, 0.875, 0.2218], ["Si", 0.375, 0.625, 0.2218], ["Si", 0.625, 0.375, 0.2218], ["Si", 0.875, 0.125, 0.2218], ["Si", 0.625, 0.875, 0.2218], ["Si", 0.875, 0.625, 0.2218], ["Si", 0.0, 0.25, 0.1774], ["Si", 0.25, 0.0, 0.1774], ["Si", 0.0, 0.75, 0.1774], ["Si", 0.25, 0.5, 0.1774], ["Si", 0.5, 0.25, 0.1774], ["Si", 0.75, 0.0, 0.1774], ["Si", 0.5, 0.75, 0.1774], ["Si", 0.75, 0.5, 0.1774], ["Si", 0.125, 0.125, 0.1331], ["Si", 0.375, 0.375, 0.1331], ["Si", 0.125, 0.625, 0.1331], ["Si", 0.375, 0.875, 0.1331], ["Si", 0.625, 0.125, 0.1331], ["Si", 0.875, 0.375, 0.1331], ["Si", 0.625, 0.625, 0.1331], ["Si", 0.875, 0.875, 0.1331], ["Si", 0.0012, 0.0028, 0.0862], ["Si", 0.2508, 0.2491, 0.0869], ["Si", 0.0031, 0.4985, 0.0895], ["Si", 0.2499, 0.7514, 0.0875], ["Si", 0.5045, 0.9957, 0.0875], ["Si", 0.7491, 0.2501, 0.0887], ["Si", 0.4976, 0.4994, 0.0868], ["Si", 0.7486, 0.7527, 0.0888], ["Si", 0.1279, 0.3787, 0.0421], ["Si", 0.3794, 0.1224, 0.0435], ["Si", 0.1255, 0.876, 0.0408], ["Si", 0.3731, 0.626, 0.0413], ["Si", 0.6201, 0.3683, 0.043], ["Si", 0.8785, 0.1352, 0.0417], ["Si", 0.6281, 0.8687, 0.0396], ["Si", 0.882, 0.6328, 0.0482], ["Si", 0.9768, 0.2906, 0.9969], ["Si", 0.2822, 0.974, 0.9999], ["Si", 0.0131, 0.7342, 0.9976], ["Si", 0.2217, 0.5292, 0.9977], ["Si", 0.5177, 0.2222, 0.9955], ["Si", 0.7369, 0.0226, 0.0008], ["Si", 0.482, 0.7594, 0.9938], ["Si", 0.7692, 0.4905, 0.0103], ["O", 0.1148, 0.6294, 0.9836], ["La", 0.8923, 0.6101, 0.8346], ["O", 0.9945, 0.1665, 0.6386], ["O", 0.4458, 0.9857, 0.5929], ["O", 0.3868, 0.3817, 0.46], ["O", 0.7215, 0.8447, 0.7873], ["O", 0.3663, 0.9375, 0.6774], ["O", 0.7966, 0.9935, 0.9532], ["O", 0.7921, 0.2941, 0.7751], ["O", 0.4799, 0.1889, 0.7364], ["O", 0.242, 0.4625, 0.5395], ["O", 0.2576, 0.9078, 0.8646], ["Ta", 0.8949, 0.9012, 0.9052], ["Ta", 0.9936, 0.3293, 0.622], ["O", 0.3319, 0.4331, 0.8163], ["O", 0.4793, 0.5305, 0.7446], ["O", 0.705, 0.5614, 0.9702], ["O", 0.9558, 0.7909, 0.8612], ["La", 0.7662, 0.9877, 0.6457], ["La", 0.0925, 0.9247, 0.8185], ["O", 0.8069, 0.501, 0.8952], ["Ta", 0.9271, 0.6989, 0.7188], ["O", 0.474, 0.731, 0.5703], ["Ta", 0.9513, 0.2338, 0.8106], ["O", 0.222, 0.4985, 0.7382], ["O", 0.4631, 0.3505, 0.6611], ["Ta", 0.2618, 0.5882, 0.7893], ["Ta", 0.087, 0.0553, 0.6873], ["La", 0.8621, 0.8566, 0.5352], ["O", 0.7019, 0.0624, 0.7327], ["O", 0.1486, 0.9576, 0.7325], ["O", 0.5211, 0.5785, 0.4878], ["La", 0.5933, 0.6845, 0.706], ["O", 0.2567, 0.7533, 0.7615], ["O", 0.2547, 0.8316, 0.5959], ["O", 0.2134, 0.1776, 0.6956], ["O", 0.9483, 0.7917, 0.9545], ["O", 0.9337, 0.5498, 0.7584], ["O", 0.9567, 0.8059, 0.7666], ["Ta", 0.5939, 0.7109, 0.524], ["O", 0.0013, 0.2718, 0.9434], ["O", 0.8714, 0.8726, 0.4534], ["O", 0.9148, 0.7987, 0.6159], ["O", 0.4242, 0.6507, 0.8191], ["La", 0.2535, 0.9595, 0.5314], ["O", 0.5561, 0.3322, 0.8035], ["O", 0.6941, 0.71, 0.8762], ["O", 0.3563, 0.8604, 0.4609], ["O", 0.4674, 0.2515, 0.9465], ["O", 0.0447, 0.9792, 0.4951], ["La", 0.6001, 0.1049, 0.5436], ["La", 0.2915, 0.2348, 0.7759], ["O", 0.7757, 0.0067, 0.5741], ["Ta", 0.0936, 0.7738, 0.6183], ["O", 0.7418, 0.6966, 0.4821], ["O", 0.6834, 0.5739, 0.7955], ["La", 0.5572, 0.8502, 0.8318], ["Ta", 0.3356, 0.8957, 0.7384], ["O", 0.8792, 0.4053, 0.989], ["O", 0.319, 0.1778, 0.8658], ["O", 0.54, 0.4923, 0.8786], ["O", 0.8004, 0.8164, 0.7044], ["Ta", 0.6407, 0.593, 0.9137], ["O", 0.1073, 0.9413, 0.6435], ["Ta", 0.633, 0.3435, 0.6476], ["O", 0.1781, 0.3381, 0.6116], ["Ta", 0.4336, 0.8262, 0.6213], ["O", 0.9736, 0.3796, 0.8458], ["La", 0.356, 0.3772, 0.8973], ["La", 0.3869, 0.1434, 0.6451], ["O", 0.3803, 0.868, 0.9827], ["Ta", 0.1165, 0.5779, 0.539], ["Ta", 0.6207, 0.1932, 0.7702], ["O", 0.4926, 0.8304, 0.7501], ["O", 0.4834, 0.9796, 0.8953], ["O", 0.0195, 0.5387, 0.49], ["O", 0.9821, 0.4084, 0.6761], ["O", 0.0542, 0.745, 0.5549], ["O", 0.8098, 0.5782, 0.6938], ["O", 0.5988, 0.0871, 0.8153], ["O", 0.443, 0.0464, 0.4946], ["O", 0.0099, 0.0104, 0.8888], ["O", 0.7235, 0.6866, 0.5628], ["Ta", 0.5289, 0.5086, 0.8026], ["O", 0.2263, 0.126, 0.576], ["O", 0.4001, 0.6866, 0.6622], ["Ta", 0.8744, 0.3365, 0.9045], ["O", 0.1255, 0.611, 0.8214], ["O", 0.6208, 0.1127, 0.9853], ["O", 0.7206, 0.3434, 0.7007], ["O", 0.8695, 0.373, 0.4602], ["O", 0.616, 0.8757, 0.5151], ["O", 0.5235, 0.698, 0.9463], ["O", 0.7337, 0.2911, 0.9309], ["Ta", 0.2666, 0.2861, 0.5558], ["O", 0.8168, 0.3453, 0.615], ["O", 0.4273, 0.2715, 0.5696], ["O", 0.6191, 0.1753, 0.6275], ["O", 0.0039, 0.3067, 0.753], ["O", 0.234, 0.2312, 0.4958], ["O", 0.2155, 0.6913, 0.4943], ["O", 0.8991, 0.0548, 0.7958], ["O", 0.2745, 0.4719, 0.9531], ["O", 0.7511, 0.9432, 0.8734], ["O", 0.9981, 0.4692, 0.5741], ["La", 0.6554, 0.115, 0.899], ["O", 0.9229, 0.0265, 0.7054], ["Ta", 0.3221, 0.0309, 0.897], ["Ta", 0.8189, 0.9493, 0.7561], ["Ta", 0.8749, 0.4038, 0.7294], ["O", 0.6333, 0.5072, 0.6291], ["O", 0.8394, 0.2067, 0.8627], ["O", 0.2457, 0.0407, 0.9531], ["O", 0.0574, 0.7062, 0.6801], ["La", 0.8259, 0.5768, 0.6121], ["O", 0.1601, 0.6105, 0.6109], ["La", 0.2876, 0.5051, 0.667], ["O", 0.5954, 0.8365, 0.6463], ["O", 0.1069, 0.1634, 0.8123], ["O", 0.7073, 0.2025, 0.4893], ["O", 0.3346, 0.013, 0.7816]]}, "definitions": "The barrier for holes is the channel's valence edge less the insulator's, and that for electrons is the insulator's conduction edge less the channel's. By our own rule, the glass's valence edge passes over one filled level for every 20 anions, which in oxides usually puts it 0.2 to 0.7 eV under the highest, and with nitrogen can put it further. Its conduction edge passes over up to as many empty levels that are spread over fewer than ten atoms.", "run_times": ["r²SCAN and HSE06 on the channel's crystal in our DFT code (8 atoms): 26 s on 16 vCPUs (Intel Xeon).", "melt, quench and vibrations of the glass with PET-MAD, 6 runs (93 atoms): 1,301 to 1,402 s each on 4 vCPUs (AMD EPYC).", "r²SCAN relaxation of the glass in our DFT code, 6 runs (93 atoms): 274 to 782 s each on 16 vCPUs (AMD EPYC, Intel Xeon).", "levels of the glass in our DFT code, once with HSE06 and twice with dielectric-dependent PBE0, 6 runs (93 atoms): 253 to 1,895 s each on 16 vCPUs (AMD EPYC, Intel Xeon).", "melt and quench of the insulator on the channel with PET-MAD, 10 runs (209 atoms): 446 to 1,319 s each on 16 vCPUs (AMD EPYC, Intel Xeon).", "r²SCAN relaxation of the stack in our DFT code, 10 runs (209 atoms): 156 to 554 s each on 16 vCPUs (AMD EPYC, Intel Xeon)."]}